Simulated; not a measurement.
{"material": "W(110) on CoSi(110) (FeSi structure)", "family": "metal films on silicides and a germanide", "design": {"metal": "W(110)", "substrate": "CoSi(110)"}, "interface": "W(110) on CoSi(110) (FeSi structure)", "metal_structure": "bcc", "model": "A clean film on a clean face, at 0 K. It is strained to a common cell with at least six of its atoms to a layer, and never to a smaller one or a multiple of that, even where the two lattices match, so it usually meets the face at many different sites. The work of adhesion is the work to part them, or twice the metal's surface energy if that is less. The contact angle follows from it by the Young–Dupré equation.", "method": "r²SCAN+rVV10 with PAW at 450 eV, in the DFT code. The learned potential PET-MAD searched for the face's reconstruction and the film's placing, and DFT relaxed the lowest that it found, with the ceramic's lower half held and the film's outer layers rigid. There is no dipole correction. Each material's crystal and surface energy, and an insulator's band edges, were calculated once beforehand, and aren't among this design's timed runs.", "check_against_measurements": {"summary": "No measurement of wetting was found for these crystals, so the values are unchecked. On insulating oxides and halides, the same method's changes were 0.73 J/m² off, against 0.84 for predicting none.", "properties": {}}, "work_of_adhesion_J_per_m2": 4.37, "work_to_part_J_per_m2": 4.37, "work_to_part_before_sides_relax_J_per_m2": 5.03, "work_to_part_by_PET_MAD_J_per_m2": 3.77, "given_back_as_sides_relax_J_per_m2": {"film": 0.25, "ceramic": 0.4}, "contact_angle_degrees": 83, "metal_surface_energy_J_per_m2": 3.91, "ceramic_surface_energy_mean_of_both_faces_J_per_m2": 2.45, "first_layer_above_highest_ceramic_atom_angstrom": 1.79, "first_layer_to_nearest_ceramic_atom": {"W–Si": {"least_angstrom": 2.32, "mean_angstrom": 2.56, "film_atoms": 12, "film_atoms_near_the_least": 10, "near_means_within_angstrom": 0.35}, "W–Co": {"least_angstrom": 2.58, "mean_angstrom": 2.83, "film_atoms": 12, "film_atoms_near_the_least": 9, "near_means_within_angstrom": 0.35}}, "in_the_top_angstrom_of_a_cell_of_the_bare_face": "2 Si and 1 Co", "area_angstrom2": 81.2, "film_principal_strains": [-0.0212, -0.0212], "angle_as_laid_between_film_shortest_in_plane_bond_and_face_shortest_repeat_degrees": 35.3, "k_mesh": [4, 3, 1], "crystals": ["CoSi is indexed in P213, with a = 4.376 Å, as DFT relaxed it. It started from the Crystallography Open Database's entry 1010036, which PET-MAD relaxed first."], "structure_relaxed_by_PET_MAD": {"cell_angstrom": [[-6.188, 4.376, 0.0], [-6.188, -8.751, 0.0], [0.0, 0.0, 28.302]], "elements": ["Si", "Si", "Si", "Co", "Co", "Co", "Si", "Si", "Si", "Co", "Co", "Co", "Co", "Co", "Co", "Co", "Co", "Co", "Si", "Si", "Si", "Si", "Si", "Si", "Si", "Si", "Si", "Co", "Co", "Co", "Si", "Si", "Si", "Co", "Co", "Co", "Co", "Co", "Co", "Co", "Co", "Co", "Si", "Si", "Si", "Si", "Si", "Si", "Si", "Si", "Si", "Co", "Co", "Co", "Si", "Si", "Si", "Co", "Co", "Co", "Co", "Co", "Co", "Co", "Co", "Co", "Si", "Si", "Si", "Si", "Si", "Si", "W", "W", "W", "W", "W", "W", "W", "W", "W", "W", "W", "W", "W", "W", "W", "W", "W", "W", "W", "W", "W", "W", "W", "W", "W", "W", "W", "W", "W", "W", "W", "W", "W", "W", "W", "W", "W", "W", "W", "W", "W", "W", "W", "W", "W", "W", "W", "W"], "positions_angstrom": [[-9.147, -1.719, 5.5], [-9.147, -6.095, 5.5], [-2.959, -1.719, 5.5], [-8.607, -3.887, 6.094], [-2.418, 0.489, 6.094], [-8.607, 0.489, 6.094], [-6.723, -2.634, 6.042], [-6.723, -7.01, 6.042], [-6.723, 1.741, 6.042], [-6.255, -0.49, 6.728], [-6.255, -4.866, 6.728], [-6.255, 3.885, 6.728], [-10.795, -2.628, 6.892], [-4.607, 1.748, 6.892], [-4.607, -2.628, 6.892], [-8.393, -1.712, 7.656], [-8.393, -6.088, 7.656], [-2.205, -1.712, 7.656], [-4.101, -4.767, 7.426], [-10.289, -4.767, 7.426], [-4.101, -0.392, 7.426], [-7.729, -3.953, 8.167], [-1.541, 0.422, 8.167], [-7.729, 0.422, 8.167], [-6.16, -1.776, 8.536], [-6.16, -6.151, 8.536], [-6.16, 2.6, 8.536], [-11.71, -3.904, 9.136], [-5.522, 0.472, 9.136], [-5.522, -3.904, 9.136], [-9.87, -2.592, 9.112], [-3.682, 1.784, 9.112], [-3.682, -2.592, 9.112], [-9.282, -0.456, 9.768], [-9.282, -4.831, 9.768], [-3.094, -0.456, 9.768], [-7.736, -2.652, 10.044], [-7.726, -7.009, 10.038], [-7.734, 1.744, 10.004], [-5.294, -6.099, 10.707], [-5.278, 2.693, 10.643], [-5.297, -1.736, 10.642], [-7.161, -0.417, 10.626], [-7.151, -4.784, 10.693], [-0.955, -0.378, 10.657], [-10.831, -3.926, 11.299], [-4.634, 0.418, 11.227], [-4.66, -3.967, 11.276], [-9.282, -1.735, 11.725], [-9.275, -6.139, 11.665], [-3.139, -1.784, 11.6], [-8.654, -3.911, 12.199], [-2.435, 0.468, 12.173], [-8.615, 0.467, 12.153], [-6.769, -2.568, 12.275], [-6.744, -6.961, 12.354], [-6.762, 1.836, 12.098], [-6.147, -0.46, 12.739], [-6.198, -4.83, 12.919], [-6.17, 3.892, 12.865], [-10.816, -2.614, 13.225], [-4.671, 1.746, 13.051], [-4.653, -2.643, 13.086], [-8.272, -1.494, 13.879], [-8.435, -6.162, 13.869], [-2.302, -1.818, 13.684], [-4.088, -4.714, 13.878], [-10.308, -4.833, 13.839], [-4.181, -0.339, 13.795], [-7.72, -3.87, 14.2], [-1.549, 0.205, 14.213], [-7.283, 0.734, 14.09], [-11.212, 1.124, 15.912], [-8.685, 0.402, 16.05], [-12.192, 3.998, 15.934], [-12.714, -1.061, 15.923], [-10.154, -1.826, 15.995], [-13.781, 1.883, 16.183], [-14.304, -3.132, 16.256], [-11.693, -3.964, 15.909], [-15.318, -0.36, 16.142], [-9.607, 3.327, 16.056], [-13.234, -6.143, 15.996], [-16.842, -2.525, 15.777], [-11.689, 2.614, 18.278], [-9.127, 1.883, 18.299], [-6.528, 1.147, 18.23], [-13.228, 0.411, 18.309], [-10.68, -0.306, 18.255], [-8.094, -1.023, 18.321], [-14.805, -1.746, 18.375], [-12.202, -2.496, 18.282], [-9.663, -3.213, 18.318], [-16.362, -3.946, 18.286], [-13.745, -4.704, 18.316], [-11.194, -5.418, 18.255], [-11.187, 1.152, 20.567], [-8.609, 0.423, 20.567], [-12.219, 4.069, 20.567], [-12.734, -1.036, 20.567], [-10.156, -1.765, 20.567], [-13.766, 1.882, 20.567], [-14.281, -3.223, 20.567], [-11.703, -3.953, 20.567], [-15.313, -0.306, 20.567], [-9.64, 3.34, 20.567], [-13.25, -6.14, 20.567], [-16.86, -2.494, 20.567], [-11.703, 2.611, 22.802], [-9.125, 1.882, 22.802], [-6.546, 1.152, 22.802], [-13.25, 0.423, 22.802], [-10.672, -0.306, 22.802], [-8.093, -1.036, 22.802], [-14.797, -1.765, 22.802], [-12.219, -2.494, 22.802], [-9.64, -3.223, 22.802], [-16.344, -3.953, 22.802], [-13.766, -4.682, 22.802], [-11.187, -5.411, 22.802]]}, "structure_relaxed_by_DFT": {"cell_angstrom": [[-6.188, 4.376, 0.0], [-6.188, -8.751, 0.0], [0.0, 0.0, 28.302]], "elements": ["Si", "Si", "Si", "Co", "Co", "Co", "Si", "Si", "Si", "Co", "Co", "Co", "Co", "Co", "Co", "Co", "Co", "Co", "Si", "Si", "Si", "Si", "Si", "Si", "Si", "Si", "Si", "Co", "Co", "Co", "Si", "Si", "Si", "Co", "Co", "Co", "Co", "Co", "Co", "Co", "Co", "Co", "Si", "Si", "Si", "Si", "Si", "Si", "Si", "Si", "Si", "Co", "Co", "Co", "Si", "Si", "Si", "Co", "Co", "Co", "Co", "Co", "Co", "Co", "Co", "Co", "Si", "Si", "Si", "Si", "Si", "Si", "W", "W", "W", "W", "W", "W", "W", "W", "W", "W", "W", "W", "W", "W", "W", "W", "W", "W", "W", "W", "W", "W", "W", "W", "W", "W", "W", "W", "W", "W", "W", "W", "W", "W", "W", "W", "W", "W", "W", "W", "W", "W", "W", "W", "W", "W", "W", "W"], "positions_angstrom": [[-9.147, -1.719, 5.5], [-9.147, -6.095, 5.5], [-2.959, -1.719, 5.5], [-8.607, -3.887, 6.094], [-2.418, 0.489, 6.094], [-8.607, 0.489, 6.094], [-6.723, -2.634, 6.042], [-6.723, -7.01, 6.042], [-6.723, 1.741, 6.042], [-6.255, -0.49, 6.728], [-6.255, -4.866, 6.728], [-6.255, 3.885, 6.728], [-10.795, -2.628, 6.892], [-4.607, 1.748, 6.892], [-4.607, -2.628, 6.892], [-8.393, -1.712, 7.656], [-8.393, -6.088, 7.656], [-2.205, -1.712, 7.656], [-4.101, -4.767, 7.426], [-10.289, -4.767, 7.426], [-4.101, -0.392, 7.426], [-7.729, -3.953, 8.167], [-1.541, 0.422, 8.167], [-7.729, 0.422, 8.167], [-6.16, -1.776, 8.536], [-6.16, -6.151, 8.536], [-6.16, 2.6, 8.536], [-11.71, -3.904, 9.136], [-5.522, 0.472, 9.136], [-5.522, -3.904, 9.136], [-9.87, -2.592, 9.112], [-3.682, 1.784, 9.112], [-3.682, -2.592, 9.112], [-9.282, -0.456, 9.768], [-9.282, -4.831, 9.768], [-3.094, -0.456, 9.768], [-7.74, -2.646, 10.05], [-7.727, -7.002, 10.051], [-7.74, 1.757, 10.017], [-5.297, -6.107, 10.704], [-5.268, 2.694, 10.645], [-5.304, -1.73, 10.643], [-7.166, -0.41, 10.622], [-7.155, -4.783, 10.688], [-0.959, -0.372, 10.66], [-10.829, -3.923, 11.299], [-4.637, 0.424, 11.227], [-4.666, -3.974, 11.265], [-9.293, -1.747, 11.714], [-9.282, -6.148, 11.668], [-3.149, -1.784, 11.61], [-8.662, -3.926, 12.188], [-2.451, 0.459, 12.186], [-8.618, 0.47, 12.156], [-6.78, -2.572, 12.259], [-6.742, -6.974, 12.356], [-6.757, 1.842, 12.101], [-6.14, -0.467, 12.751], [-6.202, -4.844, 12.907], [-6.153, 3.892, 12.86], [-10.814, -2.61, 13.242], [-4.677, 1.728, 13.081], [-4.674, -2.674, 13.07], [-8.28, -1.497, 13.854], [-8.432, -6.13, 13.857], [-2.364, -1.842, 13.737], [-4.098, -4.709, 13.877], [-10.312, -4.835, 13.853], [-4.179, -0.357, 13.792], [-7.725, -3.863, 14.181], [-1.553, 0.178, 14.2], [-7.318, 0.711, 14.072], [-11.176, 1.175, 15.876], [-8.652, 0.418, 16.048], [-12.159, 4.027, 15.92], [-12.671, -1.031, 15.889], [-10.121, -1.812, 15.972], [-13.747, 1.923, 16.143], [-14.262, -3.103, 16.214], [-11.673, -3.932, 15.915], [-15.291, -0.356, 16.136], [-9.567, 3.337, 16.066], [-13.195, -6.127, 15.958], [-16.799, -2.505, 15.795], [-11.663, 2.63, 18.251], [-9.095, 1.894, 18.273], [-6.497, 1.163, 18.205], [-13.195, 0.426, 18.269], [-10.654, -0.293, 18.22], [-8.063, -1.014, 18.291], [-14.773, -1.732, 18.331], [-12.178, -2.48, 18.256], [-9.625, -3.194, 18.289], [-16.324, -3.926, 18.262], [-13.716, -4.691, 18.285], [-11.165, -5.402, 18.236], [-11.154, 1.166, 20.537], [-8.576, 0.437, 20.537], [-12.186, 4.083, 20.537], [-12.701, -1.022, 20.537], [-10.123, -1.751, 20.537], [-13.733, 1.895, 20.537], [-14.248, -3.21, 20.537], [-11.67, -3.939, 20.537], [-15.28, -0.293, 20.537], [-9.607, 3.354, 20.537], [-13.217, -6.127, 20.537], [-16.827, -2.48, 20.537], [-11.67, 2.624, 22.772], [-9.092, 1.895, 22.772], [-6.513, 1.166, 22.772], [-13.217, 0.437, 22.772], [-10.638, -0.293, 22.772], [-8.06, -1.022, 22.772], [-14.764, -1.751, 22.772], [-12.186, -2.48, 22.772], [-9.607, -3.21, 22.772], [-16.311, -3.939, 22.772], [-13.733, -4.668, 22.772], [-11.154, -5.398, 22.772]]}, "run_times": ["search of a film's placings with PET-MAD (120 atoms): 97 s on 16 vCPUs (AMD EPYC).", "r²SCAN+rVV10 relaxation of a slab, 5 runs (48 to 120 atoms): 45 to 698 s each on 16 vCPUs (AMD EPYC)."]}